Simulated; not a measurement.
{"formula": "In2F3", "space_group": "C2/m", "property": "electronic permittivity and Born charges", "method": {"name": "HSE06 perturbation theory, with the ions held, on the structure from r²SCAN", "program": "dft", "known_error": "In our tests of HSE06 on 19 crystals without moments, the electronic permittivity was typically 2% from the measured one, and at worst 35% too low."}, "notes": ["The indices and the reflectance, at normal incidence, hold well below the gap and above the vibrations, and the polarisability is by Clausius and Mossotti's relation. A single permittivity is a mean over directions, and the single index and the reflectance follow from the mean electronic permittivity. The principal indices are listed lowest first, and the birefringence is their spread.", "Tensors have x along a and y in the plane of a and b, and a Born tensor is that of the atom at its site's listed position, with a row for each direction of the field. An element's sites are numbered in the structure's order.", "The structure's stability wasn't tested in HSE06.", "The remaining notes are on the crystal's structure and ground state.", "The gap of a halide in r²SCAN is typically 25 to 35% too narrow, by our tests."], "caution": "Some of these results are doubtful; see the notes after them.", "structure": {"cell": {"a": 15.227, "b": 4.276, "c": 5.999, "beta": 112.8}, "sites": [["In", "4i", 0.0349, 0, 0.2507], ["In", "4i", 0.2676, 0, 0.7979], ["F", "4i", 0.0874, 0, 0.6434], ["F", "4i", 0.1932, 0, 0.377], ["F", "4i", 0.438, 0, 0.6792]], "relaxed_in": "r²SCAN", "starting_structure": "a calculated one from the Alexandria database"}, "values": {"electronic_permittivity": 4.04, "refractive_index": 2.01, "principal_refractive_indices": [1.893, 2.05, 2.08], "birefringence": 0.187, "reflectance_below_the_gap": 0.112, "electronic_polarisability_Å3_per_formula_unit": 10.8, "electronic_permittivity_tensor": [[3.84, 0, -0.31], [0, 4.33, 0], [-0.31, 0, 3.95]], "born_charges_e": [{"site": "In1", "mean": 2.98, "tensor": [[2.94, 0, -0.03], [0, 3.02, 0], [-0.04, 0, 2.99]]}, {"site": "In2", "mean": 1.98, "tensor": [[1.72, 0, -0.34], [0, 1.78, 0], [-0.02, 0, 2.45]]}, {"site": "F1", "mean": -1.53, "tensor": [[-2.08, 0, 0.1], [0, -0.58, 0], [0.23, 0, -1.95]]}, {"site": "F2", "mean": -1.89, "tensor": [[-1.42, 0, 0.22], [0, -1.82, 0], [-0.24, 0, -2.43]]}, {"site": "F3", "mean": -1.54, "tensor": [[-1.16, 0, 0.06], [0, -2.4, 0], [0.07, 0, -1.06]]}]}, "ground_state": {"method": "r²SCAN", "program": "dft", "energy_above_hull_meV_per_atom": 1, "magnetic_order": "none"}, "notes_on_the_results": {"notes": ["Where the gap without exact exchange is narrow or closed, as it is here, HSE06's electronic permittivity can be far off."]}, "run_times": {"this_property": ["HSE06 single point (10 atoms, 24 k-points): 7 s on 16 vCPUs (Intel Xeon).", "HSE06 DFPT permittivity and Born charges with their ground state (10 atoms, 24 k-points, further k-points of its own for the field's response): 82 s on 16 vCPUs (Intel Xeon).", "Together these used 24 vCPU-minutes."]}}